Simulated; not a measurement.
{"formula": "Fe6BP2", "space_group": "P-62m", "property": "magnetic ground state among collinear orders", "method": {"name": "r²SCAN", "program": "dft", "known_error": "On metals of V to Ni other than oxides and halides in our tests, it told rightly whether a magnet has a net moment or is an antiferromagnet in 82 of 96, made strong magnets' net moments 14% too large on average, and gave moments to 13 of 22 that have no magnetic order. Its competing phases and elements may have used any of our builds. Put on one zero, their energies agreed within 0.13 meV per atom in nine of ten, but about one magnetic run in fifty ended in another state."}, "notes": ["The moments are spins alone, and a site's is that within a sphere whose radius is about 0.4 of its atom's shortest bond.", "A label such as Fe1 counts that element's sites, in the structure's order.", "Moments that are too large can reverse the polarisation's sign, as they do in iron.", "r²SCAN puts the magnetic metals Cr, Fe and Co too low in energy beside many of their compounds, so one that has been made can seem unstable, most of all where that element is among its competing phases.", "In our tests r²SCAN made most magnetic metals' net moments too large, a few by over half. A weak moment can be several times too large, and even a large one may not be real."], "caution": "Some of these results are doubtful; see the notes after them.", "values": {"magnetic_order": "ferromagnetic", "kind_of_order_is_decided_in_this_method": true, "net_moment_μB_per_formula_unit": 12.24, "magnetisation_T": 1.53, "site_moments_μB": {"Fe1": 2.37, "Fe2": 1.88, "B": -0.16, "P": -0.08}, "spin_polarisation_at_fermi_level_percent": -58, "list_of_orders": [{"order": "parallel spins", "energy_meV_per_magnetic_atom": 0}, {"order": "spins opposed in none of the Fe1–Fe2 pairs at 2.54 Å, none of the Fe2–Fe2 pairs at 2.57 Å and 2/3 of the Fe1–Fe2 pairs at 2.63 Å", "energy_meV_per_magnetic_atom": 77}, {"order": "spins opposed in 2/3 of the Fe1–Fe2 pairs at 2.54 Å, 2/3 of the Fe2–Fe2 pairs at 2.57 Å and none of the Fe1–Fe2 pairs at 2.63 Å", "energy_meV_per_magnetic_atom": 182}, {"order": "spins opposed in all of the Fe1–Fe2 pairs at 2.54 Å, none of the Fe2–Fe2 pairs at 2.57 Å and 1/3 of the Fe1–Fe2 pairs at 2.63 Å", "energy_meV_per_magnetic_atom": 269}]}, "structure": {"cell": {"a": 5.953, "c": 3.047}, "sites": [["Fe", "3f", 0.3897, 0, 0], ["Fe", "3g", 0.7507, 0, 0.5], ["B", "1a", 0, 0, 0], ["P", "2d", "1/3", "2/3", 0.5]], "relaxed_in": "r²SCAN", "starting_structure": "a calculated one from the Open Quantum Materials Database"}, "ground_state": {"method": "r²SCAN", "program": "dft", "energy_above_hull_meV_per_atom": 27}, "notes_on_the_results": {"notes": ["By their coarse meshes of k-points, the list's energies can be several meV off.", "The polarisation is averaged over about 0.1 eV, and is negative since it favours the minority spin.", "This is the lowest state found from 15 collinear starts. The list's distances and energies, per Fe, are from rougher runs with fewer k-points, on the structure relaxed from parallel spins. With the two compared states relaxed and with the full k-points, the best other state lies 44 meV per Fe higher. The list leaves out further states, from +197 up.", "The best other state, which lay at +77 meV per Fe in the rougher runs, has relaxed into a structure that differs from the ground state's by a strain of up to 2.1% and shifts of up to 0.12 Å. A start with parallel spins that is relaxed from there reaches no clearly lower form."]}}